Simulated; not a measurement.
{"formula": "V4NiRu5", "space_group": "P4/mmm", "property": "Mössbauer parameters", "of": {"nucleus": "99Ru"}, "method": {"name": "r²SCAN", "program": "dft", "known_error": "In our tests its isomer shifts missed 11 measured ones by 0.06 mm/s on average, of a range of 1.9."}, "notes": ["The parameters are for atoms at rest. Velocities are for the γ ray of 89.4 keV. The coupling is eQVzz, for the excited level's tabulated quadrupole moment Q of +231 mb (Stone, IAEA, INDC(NDS)-0833, 2021). A site's number counts its element's sites in the structure's order.", "The hyperfine field rests on the calculated magnetic order, leaves out its orbital and dipolar parts, which can be as large, and isn't given as a value. In our tests on two oxides, with parallel spins, it was 0.9 and 2.9 times the measured one.", "The isomer shift is against Ru metal, from the density at the nucleus by a straight line that is fitted to the measured shifts of 11 sites. Four of those are complex ions, which we calculated in salts of our own choice. We haven't compared this nucleus's calculated couplings with measured ones.", "The gradients are those of the magnetic state, whose order, uneven filling of the orbitals or slight distortion can give a site a gradient or an asymmetry that the structure's symmetry forbids.", "The remaining notes are on the crystal's structure and ground state.", "r²SCAN can give a metal moments that are too large, or that the real one lacks, and can choose the wrong order."], "structure": {"cell": {"a": 3.013, "c": 14.481}, "sites": [["V", "2g", 0, 0, 0.1849], ["V", "2g", 0, 0, 0.3955], ["Ni", "1a", 0, 0, 0], ["Ru", "1d", 0.5, 0.5, 0.5], ["Ru", "2h", 0.5, 0.5, 0.0972], ["Ru", "2h", 0.5, 0.5, 0.2958]], "relaxed_in": "r²SCAN", "starting_structure": "a calculated one from the Alexandria database"}, "values": {"sites": {"Ru1": {"isomer_shift_mm_per_s": 0.05, "quadrupole_coupling_mm_per_s": -0.12, "Vzz_1e21_V_per_m2": -1.61, "asymmetry": 0, "Vzz_axis": "along c", "contact_hyperfine_field_T": null}, "Ru2": {"isomer_shift_mm_per_s": 0.01, "quadrupole_coupling_mm_per_s": -0.47, "Vzz_1e21_V_per_m2": -6.13, "asymmetry": 0, "Vzz_axis": "along c", "contact_hyperfine_field_T": null}, "Ru3": {"isomer_shift_mm_per_s": 0.06, "quadrupole_coupling_mm_per_s": -0.19, "Vzz_1e21_V_per_m2": -2.51, "asymmetry": 0, "Vzz_axis": "along c (towards a neighbouring Ru)", "contact_hyperfine_field_T": null}}, "mean_isomer_shift_mm_per_s": 0.04}, "ground_state": {"method": "r²SCAN", "program": "dft", "energy_above_hull_meV_per_atom": 45, "magnetic_order": "ferrimagnetic"}, "notes_on_the_results": {"notes": ["At Ru1 the calculation gives a contact hyperfine field of −4.4 T, counted as positive along the crystal's net spin moment.", "At Ru2 the calculation gives a contact hyperfine field of +8.3 T, counted as positive along the crystal's net spin moment.", "At Ru3 the calculation gives a contact hyperfine field of −2.2 T, counted as positive along the crystal's net spin moment.", "By Löwdin's projections, Ru1's d orbitals hold 7.35 electrons, and dxy + dx²−y² − (dxz + dyz)/2 − dz² is −0.01, with z along the axis of Vzz; Ru2's d orbitals hold 7.36 electrons, and dxy + dx²−y² − (dxz + dyz)/2 − dz² is −0.09, with z along the axis of Vzz; Ru3's d orbitals hold 7.34 electrons, and dxy + dx²−y² − (dxz + dyz)/2 − dz² is −0.01, with z along the axis of Vzz. These counts move charge from anions to cations, so they compare only between sites with like neighbours, and to about 0.03 electron. A positive imbalance makes Vzz more positive, but uneven p orbitals, which aren't counted, often outweigh it."]}, "run_times": {"this_property": ["r²SCAN single point with electric field gradients, 2 runs (10 atoms, spin-polarised): 67 s (1,350 k-points) and 1.9 min (2,888 k-points) on 16 vCPUs (AMD EPYC).", "r²SCAN single point (10 atoms, 676 k-points, spin-polarised): 1.9 min on 4 vCPUs (AMD EPYC).", "Together these used 55 vCPU-minutes."]}}